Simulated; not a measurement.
{"formula": "Sc2TiZn6", "space_group": "P6/mmm", "property": "electric field gradients and quadrupole couplings", "method": {"name": "r²SCAN", "program": "dft", "known_error": "In our tests on 74 crystals, none a known magnet or with a U, 83 quadrupole couplings lay typically 10% from the measured ones, but small ones can be far off, and in four salts with nearly degenerate d orbitals Fe's Mössbauer splittings were mostly 1.6 to 3 times too large."}, "notes": ["The gradients are for atoms at rest. Vzz is the tensor's principal value of largest size. A coupling is the size of eQVzz/h, for the isotope's tabulated quadrupole moment Q (Stone, IAEA, INDC(NDS)-0833, 2021).", "The gradients are those of the magnetic state, whose order, uneven filling of the orbitals or slight distortion can give a site a gradient or an asymmetry that the structure's symmetry forbids. Where it makes a site's atoms differ, the largest is given. An NQR line leaves out the hyperfine field of that order, which would split it.", "The remaining notes are on the crystal's structure and ground state.", "r²SCAN can give a metal moments that are too large, or that the real one lacks, and can choose the wrong order."], "caution": "Some of these results are doubtful; see the notes after them.", "structure": {"cell": {"a": 7.432, "c": 3.072}, "sites": [["Sc", "2c", "1/3", "2/3", 0], ["Ti", "1a", 0, 0, 0], ["Zn", "6k", 0.3297, 0, 0.5]], "relaxed_in": "r²SCAN", "starting_structure": "a calculated one from the Alexandria database"}, "values": {"sites": {"Sc": {"Vzz_1e21_V_per_m2": -2.66, "asymmetry": 0.0, "Vzz_axis": "along c (towards a neighbouring Sc)", "isotope": "45Sc", "quadrupole_coupling_size_MHz": 14.2, "highest_NQR_line_MHz": 3.04}, "Ti": {"Vzz_1e21_V_per_m2": -4.01, "asymmetry": 0.0, "isotope": "49Ti", "quadrupole_coupling_size_MHz": 23.9, "highest_NQR_line_MHz": 5.13}, "Zn": {"Vzz_1e21_V_per_m2": 6.7, "asymmetry": 0.03, "isotope": "67Zn", "quadrupole_coupling_size_MHz": 19.8, "highest_NQR_line_MHz": 5.93}}}, "ground_state": {"method": "r²SCAN", "program": "dft", "energy_above_hull_meV_per_atom": 30, "magnetic_order": "ferromagnetic"}, "notes_on_the_results": {"notes": ["At Ti and Zn, a coarser mesh of k-points may change the gradient by up to a quarter, or by 0.04 × 10²¹ V/m² where it is small."]}, "run_times": {"this_property": ["r²SCAN single point with electric field gradients, 2 runs (9 atoms, spin-polarised): 45 s (1,701 k-points) and 62 s (3,267 k-points) on 16 vCPUs (AMD EPYC)."]}}